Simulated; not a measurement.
{"formula": "Pt2MnGa", "space_group": "I4/mmm", "property": "electric field gradients and quadrupole couplings", "method": {"name": "r²SCAN", "program": "dft", "known_error": "These runs use the DFT code's usual PAW data, as the ground state did."}, "notes": ["The gradients are for atoms at rest. Vzz is the tensor's principal value of largest size. A coupling is the size of eQVzz/h, for the isotope's tabulated quadrupole moment Q (Stone, IAEA, INDC(NDS)-0833, 2021).", "Spin–orbit coupling is left out, which can move the gradients at and beside Pt. In our tests it moved some heavy elements' by next to nothing, and Bi's in Bi₂Se₃ by over half.", "We haven't compared a gradient at Pt with measurement, so the known error doesn't cover it.", "The gradients are those of the magnetic state, whose order, uneven filling of the orbitals or slight distortion can give a site a gradient or an asymmetry that the structure's symmetry forbids. Where it makes a site's atoms differ, the largest is given. An NQR line leaves out the hyperfine field of that order, which would split it.", "The remaining notes are on the crystal's structure and ground state.", "r²SCAN can give a metal moments that are too large, or that the real one lacks, and can choose the wrong order."], "caution": "Some of these results are doubtful; see the notes after them.", "values": {"sites": {"Pt": {"Vzz_1e21_V_per_m2": 8.4, "asymmetry": 0.0, "Vzz_axis": "along c"}, "Mn": {"Vzz_1e21_V_per_m2": -2.38, "asymmetry": 0.0, "isotope": "55Mn", "quadrupole_coupling_size_MHz": 19.0, "highest_NQR_line_MHz": 5.7}, "Ga": {"Vzz_1e21_V_per_m2": -0.79, "asymmetry": 0.0, "isotope": "69Ga", "quadrupole_coupling_size_MHz": 3.27, "highest_NQR_line_MHz": 1.64}}}, "structure": {"cell": {"a": 4.01, "c": 7.286}, "sites": [["Pt", "4d", 0, 0.5, 0.25], ["Mn", "2a", 0, 0, 0], ["Ga", "2b", 0, 0, 0.5]], "relaxed_in": "r²SCAN", "starting_structure": "a calculated one from the Open Quantum Materials Database"}, "ground_state": {"method": "r²SCAN", "program": "dft", "energy_above_hull_meV_per_atom": 31, "magnetic_order": "ferromagnetic"}, "notes_on_the_results": {"notes": ["By Löwdin's projections in the DFT code, Pt's d orbitals hold 9.05 electrons, and dxy + dx²−y² − (dxz + dyz)/2 − dz² is −0.05, with z along the axis of Vzz. These counts move charge from anions to cations, so they compare only between sites with like neighbours, and to about 0.03 electron. A positive imbalance makes Vzz more positive, but uneven p orbitals, which aren't counted, often outweigh it.", "The gradient at Pt is what is left of large parts that cancel.", "At Mn and Ga, a coarser mesh of k-points may change the gradient by up to a quarter, or by 0.04 × 10²¹ V/m² where it is small.", "The remaining notes are on the crystal's structure and ground state.", "Learned potentials relaxed some other structures of this formula and put them higher, and DFT didn't calculate them, so one may still be lower."]}, "run_times": {"this_property": ["r²SCAN single point with electric field gradients (4 atoms, 18,000 k-points, spin-polarised): 46 s on 16 vCPUs (Intel Xeon).", "r²SCAN single point with electric field gradients on a coarser k-mesh as a check (4 atoms, 6,400 k-points, spin-polarised): 59 s on 4 vCPUs (Intel Xeon).", "r²SCAN single point (4 atoms, 3,456 k-points, spin-polarised): 70 s on 4 vCPUs (AMD EPYC).", "Together these used 21 vCPU-minutes."]}}